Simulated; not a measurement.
{"formula": "CoFeSe4", "space_group": "P2_1/c", "property": "Bader charges", "method": {"name": "r²SCAN, with Bader's analysis of the density", "program": "our DFT code", "known_error": "In our tests on over 100 crystals, our DFT code's and VASP's mean charges of an element differed by 0.01 e in the median, and by about 0.3 e at most, in perchlorates, where our DFT code's match a calculation with all the electrons."}, "notes": ["A Bader charge is not an oxidation state: in a salt it's usually smaller, and in an alloy it also counts how the atoms share the space.", "Our own script averages the atoms' charges, and gives any maximum of the density on a bond between two like atoms of a non-metal or metalloid to those atoms.", "Electrons between the atoms, as in an electride, count as an atom's unless the density has a maximum there.", "The remaining notes are on the crystal's structure and ground state.", "Without a U, r²SCAN can turn an insulating sulfide or selenide with moments into a metal, as r²SCAN did GaV₄S₈ in our tests, though most such metals had no gap in HSE06 either.", "r²SCAN can give a metal moments that are too large, or that the real one lacks, and can choose the wrong order."], "structure": {"cell": {"a": 5.818, "b": 5.845, "c": 5.837, "beta": 90.02}, "sites": [["Co", "2a", 0, 0, 0], ["Fe", "2d", 0.5, 0, 0.5], ["Se", "4e", 0.1251, 0.118, 0.3835], ["Se", "4e", 0.3831, 0.624, 0.376]], "relaxed_in": "r²SCAN", "starting_structure": "a calculated one from the Alexandria database"}, "values": {"mean_charges_e": {"Co": 0.57, "Fe": 0.64, "Se": -0.3}, "mean_basin_volumes_Å3": {"Co": 11.0, "Fe": 10.5, "Se": 19.4}}, "ground_state": {"method": "r²SCAN", "program": "our DFT code", "energy_above_hull_meV_per_atom": 44, "magnetic_order": "ferromagnetic"}, "run_times": {"this_property": ["Our DFT code, r²SCAN single point with Bader charges (12 atoms, 560 k-points, spin-polarised): 3.9 min on 16 vCPUs (Intel Xeon)."]}}